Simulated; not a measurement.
{"formula": "Sr2Pt6GeP", "space_group": "Pmmn", "property": "plasma frequency and Fermi velocity", "method": {"name": "r²SCAN", "program": "The DFT code and BoltzTraP2 26.3.1", "known_error": "In our tests on 28 metals, its plasma frequencies missed the measured ones by 13% in the median and were mostly too high, most of all in the magnets Fe and FeSn, at 1.7 and 2.6 times the measured."}, "notes": ["BoltzTraP2 interpolated the bands from 1632 irreducible k-points. The sums over the Fermi surface are at 300 K, without spin–orbit coupling. The plasma frequency is Drude's, unscreened. All electrons are taken to have one mean free path λ, which isn't calculated. Correlations that make electrons heavier are left out."], "values": {"plasma_frequency_eV": 3.36, "rms_fermi_velocity_1e5_m_per_s": 4.55, "resistivity_times_mean_free_path_1e-16_ohm_m2": 21.8, "lowest_plasma_frequency_eV": 2.93, "highest_plasma_frequency_eV": 3.61, "resistivity_times_mean_free_path_along_best_axis_1e-16_ohm_m2": 18.4, "resistivity_times_mean_free_path_along_worst_axis_1e-16_ohm_m2": 28.2}, "structure": {"origin_choice": 2, "cell": {"a": 5.626, "b": 8.629, "c": 8.13}, "sites": [["Sr", "4e", 0.25, 0.5124, 0.2202], ["Pt", "4e", 0.25, 0.5029, 0.6162], ["Pt", "4f", 0.0035, 0.25, 0.0256], ["Pt", "4f", 0.0032, 0.25, 0.5015], ["Ge", "2a", 0.25, 0.25, 0.7696], ["P", "2b", 0.25, 0.75, 0.7475]], "relaxed_in": "r²SCAN", "starting_structure": "a calculated one from the Alexandria database"}, "ground_state": {"method": "r²SCAN", "program": "dft", "energy_above_hull_meV_per_atom": 36, "magnetic_order": "none"}, "notes_on_the_results": {"notes": ["The plasma frequency is 3.61 eV along a, 3.52 along b and 2.93 along c, with a root mean square of 3.36. On their own k-mesh, these sums have 0.41 states per eV and atom at the Fermi level.", "The resistivity times λ is 18.4 × 10⁻¹⁶ Ω m² along b, 20.9 along a and 28.2 along c, with a harmonic mean of 21.8."]}, "run_times": {"this_property": ["r²SCAN single point with band energies, 12 runs (20 atoms, 120 k-points): from 35 s (bands at 45 k-points) to 2.1 min (bands at 320 k-points) on 16 vCPUs, summing to 14 min.", "BoltzTraP2, band interpolation and Boltzmann transport, 5 runs (20 atoms, 10 bands): from 3 s (45 irreducible k-points) to 21 s (1,632 irreducible k-points) on 4 vCPUs (AMD EPYC), summing to 41 s.", "Together these used 3.9 vCPU-hours."]}}